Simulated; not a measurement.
{"formula": "LiCuGa2Te4", "space_group": "I-4", "property": "band gap under pressure", "method": {"name": "r²SCAN+rVV10, from cells of slightly less and more volume with the shape and atoms relaxed, at 0 K", "program": "dft", "known_error": "In our tests of r²SCAN on nine mostly stiff crystals without moments, the gap's dE/d ln V was on average 1.0 eV from the measured one and its dE/dP 7 meV per GPa, though a soft crystal's error per GPa can be many times that."}, "notes": ["The slopes leave out spin–orbit coupling, which can change them.", "The remaining notes are on the crystal's structure and ground state.", "r²SCAN+rVV10 puts Cu's and Ag's filled d levels too high, so such a compound's gap is typically 0.6 to 1.1 eV too narrow, and can close.", "With spin–orbit coupling a gap in r²SCAN+rVV10 is usually too narrow, so it needn't be nearer the real one than the gap without."], "values": {"gap_slope_with_pressure_meV_per_GPa": 51.7, "gap_slope_with_log_volume_eV": -2.26, "least_direct_gap_slope_with_log_volume_eV": -4.4, "hydrostatic_bulk_modulus_GPa": 43.6}, "structure": {"cell": {"a": 6.113, "c": 11.971}, "sites": [["Li", "2a", 0, 0, 0], ["Cu", "2c", 0, 0.5, 0.25], ["Ga", "2b", 0, 0, 0.5], ["Ga", "2d", 0, 0.5, 0.75], ["Te", "8g", 0.2421, 0.2506, 0.3718]], "relaxed_in": "r²SCAN+rVV10", "starting_structure": "a calculated one, made by putting other elements into a structure from the Materials Project or the Crystallography Open Database and relaxing it with the learned potential PET-OMat"}, "ground_state": {"method": "r²SCAN+rVV10", "program": "dft", "energy_above_hull_meV_per_atom": 10, "band_gap_eV": 1.24, "band_gap_with_spin_orbit_eV": 1.05, "magnetic_order": "none"}, "notes_on_the_results": {"notes": ["With 2% less and more volume (steps of 0.02 in ln V), and the shape and atoms relaxed, the pressure changes by +0.91 and −0.83 GPa, which is a bulk modulus of 43.6 GPa. Each 1% of volume changes a by 0.35% and c by 0.29%.", "The r²SCAN+rVV10 gap changes by +46 meV when squeezed and by −45 meV when stretched, so dE/d ln V is −2.26 eV and dE/dP is 51.7 meV per GPa.", "The least direct gap changes by +88 meV when squeezed and by −88 meV when stretched, so its dE/d ln V is −4.40 eV and its dE/dP is 100.8 meV per GPa."]}, "run_times": {"this_property": ["r²SCAN+rVV10 relaxation in a fixed cell, 5 runs (8 atoms, 200 k-points): from 11 s (2 steps) to 67 s (3 steps) on 16 vCPUs (Intel Xeon), summing to 2.5 min.", "r²SCAN+rVV10 single point with band energies, 3 runs (8 atoms): from 16 s (36 k-points, bands at 37 k-points) to 29 s (4×4×4 k-mesh, bands at 44 k-points) on 4 vCPUs (Intel Xeon), summing to 71 s.", "Together these used 44 vCPU-minutes."]}}